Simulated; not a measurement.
{"formula": "PtP2O6F2", "space_group": "P-3", "property": "lattice thermal conductivity", "of": {"temperature_K": 300}, "method": {"name": "the phonons' Boltzmann equation with three-phonon, four-phonon and isotope scattering, and wave-like tunnelling between branches, on forces from r²SCAN+rVV10", "program": "The DFT code, phono3py 4.13 and FourPhonon 1.3, with our own scripts for the force constants", "known_error": "In our test of r²SCAN+rVV10 near 300 K on 14 crystals of layers or chains, and none of molecules, it was typically a factor of 1.4 from the measured value, and mostly too high."}, "notes": ["The crystal is taken as perfectly ordered, and any mixing of its elements on one kind of site, as in a solid solution, would usually lower the conductivity, and greatly if their masses differ widely.", "The conductivity is a mean over directions, for the perfect lattice as it is at 0 K, whether or not that survives to this temperature.", "The force constants were fitted to the forces in 128 randomly displaced supercells, with Born charges found by perturbation theory with r²SCAN.", "Across weak bonds the value is the least sure: in three layered crystals, other random supercells moved it by 11 to 24%, and the ratio of the best direction to the worst by up to 37%.", "The strongest bonds set the cubic forces' share, which says little of a loosely held atom.", "The carriers' medians are weighted by the heat that each mode carries, and that of the free path needn't be the product of the other two. These medians follow whichever modes still carry the heat, so more scattering can raise them.", "The carriers' speed along a direction is only its part that way, and the figures that name no direction are of the mean.", "Branches are counted from the lowest at each wavevector.", "The phonons' mesh has 847 wavevectors, and a listed mode's share of the heat is that of all its equivalent wavevectors together. The modes nearest Γ also stand for the longer waves that the mesh misses, so their shares, and those of the lowest frequencies, depend on the mesh. The four-phonon rates are sampled at random, so the lifetime and share of a mode that is scattered mostly that way can be far off.", "Tunnelling between branches is in the conductivity, and is left out of the shares of the heat and of the medians.", "Wavevectors q are in the reciprocal axes of the conventional cell.", "The values leave out spin–orbit coupling.", "The remaining notes are on the crystal's structure and ground state.", "In our tests on compounds of Rh, Ir, Pd, Pt or Au with oxygen or a halogen, the gap in r²SCAN+rVV10 was typically 30 to 50% narrower than HSE06's, which may itself be too wide."], "values": {"conductivity_W_per_m_K": 7.3, "conductivity_by_axis_W_per_m_K": {"a": 10, "b": 10, "c": 1.6}, "isotopically_pure_conductivity_W_per_m_K": 7.3, "conductivity_in_100_nm_grains_W_per_m_K": 4.2, "conductivity_by_axis_within_one_100_nm_grain_W_per_m_K": {"a": 5.9, "b": 5.9, "c": 0.94}, "frequency_below_which_heat_is_carried_in_100_nm_grains_cm-1": {"50%": 65, "90%": 169}, "percent_of_heat_by_the_lowest_three_branches_in_100_nm_grains": 87, "lattice_thermal_diffusivity_mm2_per_s": 3.4, "isochoric_heat_capacity_MJ_per_m3_K": 2.17, "heat_carriers": {"median_free_path_nm": 61, "median_speed_km_per_s": 3.1, "median_lifetime_ps": 18, "percent_of_heat_capacity_that_carries_half_the_heat": 0.83}, "heat_carriers_along_the_best_direction": {"median_speed_km_per_s": 2.6, "median_lifetime_ps": 18, "percent_of_heat_capacity_that_carries_half_the_heat": 0.59}, "heat_carriers_along_the_worst_direction": {"median_speed_km_per_s": 1.1, "median_lifetime_ps": 38, "percent_of_heat_capacity_that_carries_half_the_heat": 0.24}, "frequency_below_which_heat_is_carried_cm-1": {"50%": 48, "90%": 111}, "percent_of_heat_by_frequency_cm-1": {"0 to 20": 5, "20 to 40": 30, "40 to 60": 20, "60 to 80": 20, "80 to 100": 12, "100 to 120": 4, "120 to 140": 2, "140 to 160": 1, "160 to 180": 1, "180 to 200": 0, "over 200": 5}, "percent_of_heat_by_branch": {"1": 15, "2": 39, "3": 38, "4": 1, "5": 1, "6": 1, "7 to 33": 6}, "modes_that_carry_the_most_heat": [{"branch": 3, "at": "q = (1/11, 0, 0)", "equivalent_wavevectors": 6, "frequency_cm-1": 35, "speed_km_per_s": 4.8, "lifetime_ps": 65, "percent_of_heat": 8.8}, {"branch": 2, "at": "q = (1/11, 0, 0)", "equivalent_wavevectors": 6, "frequency_cm-1": 24, "speed_km_per_s": 3.4, "lifetime_ps": 100, "percent_of_heat": 6.8}, {"branch": 2, "at": "q = (0, 1/11, 1/7)", "equivalent_wavevectors": 6, "frequency_cm-1": 24, "speed_km_per_s": 2.7, "lifetime_ps": 92, "percent_of_heat": 3.4}, {"branch": 3, "at": "q = (1/11, 0, 1/7)", "equivalent_wavevectors": 6, "frequency_cm-1": 36, "speed_km_per_s": 4.0, "lifetime_ps": 37, "percent_of_heat": 3.0}, {"branch": 3, "at": "q = (1/11, 1/11, 0)", "equivalent_wavevectors": 6, "frequency_cm-1": 60, "speed_km_per_s": 4.7, "lifetime_ps": 26, "percent_of_heat": 2.5}, {"branch": 2, "at": "q = (0, 2/11, 1/7)", "equivalent_wavevectors": 6, "frequency_cm-1": 45, "speed_km_per_s": 3.1, "lifetime_ps": 57, "percent_of_heat": 2.2}, {"branch": 1, "at": "q = (1/11, 0, 0)", "equivalent_wavevectors": 6, "frequency_cm-1": 17, "speed_km_per_s": 2.5, "lifetime_ps": 64, "percent_of_heat": 2.2}, {"branch": 3, "at": "q = (0, 1/11, 1/7)", "equivalent_wavevectors": 6, "frequency_cm-1": 42, "speed_km_per_s": 4.3, "lifetime_ps": 21, "percent_of_heat": 2.0}], "heat_capacity_weighted_anharmonic_linewidth_percent_of_frequency": 1.9, "cubic_forces_at_classical_thermal_displacements_percent_of_harmonic": 13, "four_phonon_percent_of_heat_carrying_phonons_scattering": 17, "tunnelling_percent_of_conductivity": 3}, "structure": {"cell": {"a": 4.797, "c": 6.79}, "sites": [["Pt", "1a", 0, 0, 0], ["P", "2d", "1/3", "2/3", 0.2314], ["O", "6g", 0.0373, 0.3489, 0.1751], ["F", "2d", "1/3", "2/3", 0.4581]], "relaxed_in": "r²SCAN+rVV10", "starting_structure": "a calculated one from the Alexandria database"}, "ground_state": {"method": "r²SCAN+rVV10", "program": "dft", "energy_above_hull_meV_per_atom": 0, "magnetic_order": "none"}, "notes_on_the_results": {"notes": ["The conductivity would be 25% higher without four-phonon scattering, and 5% lower in the relaxation-time approximation.", "Our own correction for the longest sound waves, which phono3py's mesh samples poorly, gives 14% of the conductivity.", "The grains' walls are taken to scatter every phonon. The conductivity in grains includes 0.20 W/(m K) of tunnelling, which was calculated again with the walls' scattering added to the modes' widths. The values by axis within one grain include tunnelling.", "By the fitted force constants, the lowest optical mode at Γ is 138 cm⁻¹, with 66% of its kinetic energy on O, 24% on F and 10% on P; and the lowest mode of the waves that double the cell, at A, is 35 cm⁻¹, moving the atoms mostly perpendicular to c, with 52% of its kinetic energy on Pt, 27% on O and 16% on P. Under 40 cm⁻¹ the fit can be off by tens of cm⁻¹, and can hide a weak instability. A mode can be low because its atoms are heavy, so these shares needn't show which atom is held most loosely.", "A separate calculation of its harmonic spectrum, by frozen waves, found no imaginary mode at its own wavevectors."]}, "run_times": {"this_property": ["Drawing of randomly displaced supercells: 2 s on 4 vCPUs (Intel Xeon).", "r²SCAN+rVV10 single point, 86 runs: from 5 s to 10 s (both of those: 55 atoms, 6 k-points) on 16 vCPUs (AMD EPYC), summing to 11 min.", "r²SCAN+rVV10 single point, 46 runs: from 7 s (33 atoms, 6 k-points) to 16 s (44 atoms, 6 k-points) on 4 vCPUs (AMD EPYC), summing to 8.8 min.", "r²SCAN DFPT permittivity and Born charges with their ground state (11 atoms, 81 k-points, further k-points of its own for the field's response): 10 s on 16 vCPUs (AMD EPYC).", "phono3py and FourPhonon, phonon Boltzmann transport with three-phonon scattering and randomly sampled four-phonon processes, after a fit of force constants to given forces (11 atoms, 847 three-phonon q-points): 4.8 min on 16 vCPUs (AMD EPYC).", "Together these used 4.8 vCPU-hours."]}}